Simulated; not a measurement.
{"formula": "LuCd3", "space_group": "Cmcm", "property": "optical response and colour of a metal", "method": {"name": "r²SCAN", "program": "dft", "known_error": "In our tests on 21 metals, its reflectance near 633 nm missed the measured one by 4 percentage points in the median, but by 19 to 28 in copper, TiN and AuAl₂, and in an earlier test by 38 in VN."}, "notes": ["The spectrum is that of independent particles, without local fields or spin–orbit coupling. The free electrons' damping isn't calculated, but taken as 0.1 eV. The transitions between bands are smeared by 0.1 eV, and their lifetimes, which would smooth peaks and dips, are left out.", "A reflectance is a flat surface's at normal incidence, and the colour is that of its mirror reflection in daylight. They and ε are means over polarisations. The film is free-standing and has that mean ε, and the sunlight is AM1.5G. The sphere is far smaller than the wavelength, and a value for a range is a mean over photon energy.", "The lowest plasmon is taken as the first energy at which ε₁ rises through zero with an ε₂ under 2, or under 5 if that zero is sharp. The strongest peak of energy loss can lie far higher. Over 8 eV ε₁ often grazes zero, so the plasmon can be many eV wide, and another zero could have counted. Its energy hasn't been tested against measurement."], "caution": "The crystal's structure or ground state is in some doubt; see the notes after the results.", "values": {"unscreened_plasma_energy_of_free_electrons_eV": 5.08, "least_unscreened_plasma_energy_over_polarisations_eV": 4.23, "polarisation_of_plasmon_and_onset": "along c", "lowest_plasmon_eV": 10.5, "interband_onset_eV": null, "reflectance_percent": {"450 nm": 57, "550 nm": 58, "633 nm": 61, "650 nm": 62}, "permittivity_at_633_nm": {"ε1": -7.6, "ε2": 17}, "interband_ε2": {"0.5 eV": 64, "0.75 eV": 46, "1 eV": 35, "1.25 eV": 29, "1.5 eV": 24, "2 eV": 16, "3 eV": 13, "5 eV": 5.2}, "plasmonic_quality_−ε1/ε2_at_633_nm": 0.46, "colour_CIELAB": {"L*": 81, "a*": 1, "b*": 1, "C*": 1}, "sunlight_absorbed_by_an_opaque_piece_percent": 35, "daylight_through_a_10_nm_film_percent": 26, "width_of_hyperbolic_range_eV": 0.0, "absorption_of_a_small_sphere_in_water_um2_per_um3": {"400 to 700 nm": 17, "700 to 1350 nm": 4.8}, "mean_interband_ε2_from_800_to_2500_nm": 38}, "structure": {"cell": {"a": 7.135, "b": 10.553, "c": 4.77}, "sites": [["Lu", "4c", 0, 0.1291, 0.25], ["Cd", "4c", 0, 0.6782, 0.25], ["Cd", "8g", 0.2139, 0.4029, 0.25]], "relaxed_in": "r²SCAN", "starting_structure": "a measured one from the Crystallography Open Database"}, "ground_state": {"method": "r²SCAN", "program": "dft", "energy_above_hull_meV_per_atom": 0, "magnetic_order": "none"}, "notes_on_the_results": {"notes": ["The free electrons' plasma energy is 5.08 eV (4.2 along a, 5.1 along b and 5.8 along c). The plasmon is given for light polarised along c, where the crystal conducts best. That polarisation's ε₁ first rises through zero at 2.02 eV, but with an ε₂ of 15 that is too damped to count as a plasmon. The lowest zero that is sharp, or has little loss, is the plasmon at 10.50 eV.", "For light polarised along c, the ε₂ of the transitions between bands is already over 1 at 0.3 eV, the lowest energy that is looked at, so no onset is given. A clear window, in which it stays under 1 just above the plasmon, is looked for only where the plasmon lies under 5 eV.", "At 633 nm, by axis, ε is −7.9 + 18i along a, −13 + 17i along b and −2.3 + 15i along c. Depending on the polarisation, it reflects 62% along a, 69% along b and 52% along c, a contrast of 16 points by the unrounded values.", "The absorption of a small sphere of it in water has no strong, clear peak between 0.5 and 5 eV, but rises to 101 μm² per μm³ by 5 eV. The sphere's plasmon needs ε₁ near −3.5 and a small ε₂.", "From 2.02 eV to 2.31 eV, ε₁ is negative for one polarisation and positive for another. But to count as hyperbolic it has to be larger in size than ε₂ in both, and no such range is 0.05 eV wide. Within that stretch it comes nearest at 2.16 eV, where ε is −4.4 + 16i along a, −11 + 13i along b and 3.3 + 19i along c.", "The remaining notes are on the crystal's structure and ground state.", "Learned potentials relaxed some other structures of this formula and put them higher, and DFT didn't calculate them, so one may still be lower."]}, "run_times": {"this_property": ["r²SCAN single point with independent-particle optics (8 atoms, 336 k-points, 61 empty bands): 27 min on 4 vCPUs (AMD EPYC)."]}}